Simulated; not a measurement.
{"formula": "SrCu4As2", "space_group": "R-3m", "property": "orbital make-up of the electronic states", "method": {"name": "r²SCAN, with Löwdin's projections of the states", "program": "our DFT code", "known_error": "In our tests on 61 crystals, our DFT code and VASP agreed within 0.05 eV on a centre and 1 point on a share nine times in ten, but another choice of orbitals often changes a share by 10 to 60% of itself, and typically moves a centre by 0.1 eV, or by 0.3 for an early metal's d and 0.7 for a metal's p."}, "notes": ["Our DFT code projects the states on free atoms' orbitals, made orthogonal by Löwdin's method, and our own script averages over energy, so counts and shares are approximate.", "A shell's centre is the mean energy of the middle 80% of its filled states, over all its element's atoms, and its marks are the means around their 10% and 90% points. Its count includes its share of the bonds, so a formally empty shell has one too.", "Energies are from the Fermi level, and states are counted down to −12 eV, or −17 for As 4s and As 4p. A shell may have gaps between its marks, so its centre is a mean and needn't be a level. Weight in a distant band can pull a mark far out, and the centre too.", "Densities of states are of both spins, and are converged to about 5%, except beside narrow peaks and in dips. Those at the Fermi level are averaged over about 0.1 eV, so beside a steep edge they take in its tail.", "The rest of the states lies in shells that aren't named, such as most elements' outer s, or in no orbital, as between the atoms. Most metals' empty p shells aren't projected on, so their neighbours' counts and shares take in part of that weight.", "The empty d shell of Sr is projected on for the shares, and not for the counts.", "The d shell of Sr is wide enough to take in part of the neighbours' states, so its weight at the Fermi level can be too high."], "structure": {"cell": {"a": 4.159, "c": 23.598}, "sites": [["Sr", "3a", 0, 0, 0], ["Cu", "6c", 0, 0, 0.1447], ["Cu", "6c", 0, 0, 0.4412], ["As", "6c", 0, 0, 0.2476]], "relaxed_in": "r²SCAN", "starting_structure": "a measured one from the Crystallography Open Database"}, "values": {"filled_shells": {"Cu 3d": {"electrons_per_atom": 9.8, "centre_eV": -3.19, "lower_mark_eV": -4.5, "upper_mark_eV": -2.0}, "As 4s": {"electrons_per_atom": 1.7, "centre_eV": -11.67, "lower_mark_eV": -12.5, "upper_mark_eV": -6.2}, "As 4p": {"electrons_per_atom": 4.4, "centre_eV": -3.76, "lower_mark_eV": -6.3, "upper_mark_eV": -0.9}}, "states_at_the_fermi_level_per_eV_per_atom": 0.21, "mean_states_per_eV_per_atom_in_ranges_from_the_fermi_level": {"−1.5 to 0 eV": 0.39, "−0.3 to 0 eV": 0.21, "0 to 0.3 eV": 0.19, "0 to 1.5 eV": 0.18}, "shares_at_the_fermi_level_percent": {"Sr 4d": 28, "As 4p": 25, "Cu 3d": 17, "As 4s": 1, "the rest": 28}, "states_at_the_fermi_level_per_eV_per_atom_of_its_element": {"Sr 4d": 0.42, "Cu 3d": 0.062, "As 4s": 0.011, "As 4p": 0.19}}, "ground_state": {"method": "r²SCAN", "program": "our DFT code", "energy_above_hull_meV_per_atom": 28, "magnetic_order": "none"}, "notes_on_the_results": {"notes": ["Within 1.5 eV of the Fermi level the density of states, per eV and atom and averaged over about 0.1 eV, is highest (0.81) at the lower end of that range. Within 1.5 eV of the Fermi level it is lowest (0.14) at +0.60 eV."]}, "run_times": {"this_property": ["Our DFT code, r²SCAN single point with density of states, 2 runs (7 atoms, 10×10×10 k-mesh, 18×18×18 k-mesh for the density of states): 22 to 35 s each on 16 vCPUs (AMD EPYC).", "Of these, the runs added for the analysis of the shells (methods run: r²SCAN) used 5.9 vCPU-minutes.", "Of these, the runs added for the analysis of the Fermi level (methods run: r²SCAN) used 9.3 vCPU-minutes.", "A calculation may also rest on runs that weren't added for it."]}}